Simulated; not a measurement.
{"title": "The resistivity that dilute W adds to TaSi2", "method": "Plane-wave PAW DFT in our DFT code, at 570 eV with a Fermi–Dirac smearing of 0.1 eV. In a small cell of 72 sites, r²SCAN relaxed each defect from one or more shaken starts with no symmetry, and the lowest end was searched for lower electronic and magnetic states in each functional but LAK, which is run without spin, and only where r²SCAN finds no moment. A moment that gains under 0.01 eV is dropped. That form, and up to two within 0.2 eV of it, were then relaxed with their symmetry held in a large cell of 243 sites at the crystal's own lattice, which chose between them. The resistivity is that of a lone defect in the infinite metal, to all orders in the large cell's self-consistent potential (on 3×3×3 k-points), and is averaged over its equivalent sites and orientations. One at.% is one defect for each 100 of the crystal's atoms. PBEsol, RPBE and LAK take the same structure, scaled to their own volume of the crystal. It's the cold, dilute limit, with no phonons, clusters or Kondo effect, and with no spin–orbit coupling unless that is named.", "our tests": "In our r²SCAN tests on about ten symmetric defects in six good metals, a denser mesh or a smearing of 0.04 eV changed the resistivity by at most 2%, and a cell of half the size by at most 4% (or 5% for one very weak scatterer). On 28 impurities' places, about twice as many fresh starts of the same kinds found nothing lower by more than about 0.01 eV, but other kinds of start often did. The functionals' spread is no bound on the error. Where H, B, C, N, O, F, P, S, Cl or Ar stands for a host atom, it was also searched from farther off that site. That found a lower form or pair at about one site in five, as their records say. Other guests had that search only in a few roomy hosts. About 600 of the searched sites also had a wider search in VASP, which led to a still lower form or pair at about 4% of them, so some of the rest probably have one too.", "lab check": "This method passed its lab check on elemental metals. The main method differed from the measured residual resistivities of 67 solutes and vacancies, in 12 elemental metals, by 30% on average, where our limit for passing is 35%. The 6 vacancies were off by a factor of 1.6 on average (5 too high), and the 12 solutes in cobalt by a factor of 1.6 on average (11 too low). The worst was a magnetic solute, too low by a factor of 4.9 in r²SCAN, but within a quarter in three other functionals. The main method differed from 6 less certain values, among them Ru's only two, by a factor of 2.3 on average. We found no measurement for Rh, Ir or a compound.", "host": {"formula": "TaSi2", "structure": "C40", "space group": "P6_222 (180)", "a, b and c in r²SCAN, Å": [4.776, 4.776, 6.56]}, "defects": [{"defect": "W on the Ta site", "the added resistivity in the dilute limit, in µΩ·cm per at.%, as a mean over directions": {"r²SCAN": 14.1, "PBEsol": 13.6, "RPBE": 14.1, "LAK": 14.5}, "the methods' range, as % of their mean": 6, "that resistivity along each axis, in r²SCAN": {"a": 16.3, "c": 9.68}, "that resistivity from the small cell, in r²SCAN": {"relaxed": 12.7, "with the host's atoms left on their sites": 9.9, "relaxed, with spin–orbit coupling": 13.7}, "the relaxed defect, in r²SCAN": {"nearest atoms' distances from it, Å (and those of their sites in the perfect crystal)": ["4 Si at 2.58 (2.60)", "4 Si at 2.71 (2.72)", "2 Si at 2.80 (2.82)"], "largest move of a host atom, Å": 0.02, "swelling of the crystal at a fixed number of sites, Å³, from the stress": -3.3, "Bader charge, e": 0.2, "host atoms' median Bader charges, e": {"Ta": 0.94, "Si": -0.47}}, "search": {"starts": 1}}, {"defect": "W on the Si site", "the added resistivity in the dilute limit, in µΩ·cm per at.%, as a mean over directions": {"r²SCAN": 71.2, "PBEsol": 74.4, "RPBE": 73.2, "LAK": 67.7}, "the methods' range, as % of their mean": 9, "that resistivity along each axis, in r²SCAN": {"a": 77.4, "c": 58.7}, "that resistivity from the small cell, in r²SCAN": {"relaxed": 70.1, "with the host's atoms left on their sites": 70.6, "relaxed, with spin–orbit coupling": 72.4}, "the relaxed defect, in r²SCAN": {"nearest atoms' distances from it, Å (and those of their sites in the perfect crystal)": ["2 Si at 2.62 (2.60)", "2 Ta at 2.66 (2.56)", "1 Ta at 2.69 (2.65)", "2 Si at 2.70 (2.74)", "1 Si at 2.76 (2.79)", "2 Ta at 2.81 (2.81)", "2 Si at 3.19 (3.22)", "2 Si at 3.25 (3.26)"], "largest move of a host atom, Å": 0.11, "distance from the site's middle, Å": 0.17, "swelling of the crystal at a fixed number of sites, Å³, from the stress": 6.7, "Bader charge, e": -0.07, "host atoms' median Bader charges, e": {"Ta": 0.94, "Si": -0.47}}, "search": {"starts": 1}}], "where it sits": {"about": "Each place's energy over the lowest one's, in eV, with any host atom that it replaces returned to the crystal. Vibrations are left out, and this doesn't say how much dissolves. The energies depend on the host's chemical potentials, and are given at the two outer bounds, where one of its own point defects costs nothing. A compound that forms a second phase first can stop an eV or more short of either. A functional is left out if those defects lack it, or if in it they would form by themselves. A place that is lowest at both bounds is lowest at any composition, and otherwise these don't settle it. From the small cell to the large one, the difference between the host's two chemical potentials moves in r²SCAN by about 0.3 eV at the bound that is rich in Si, so these energies may not have converged.", "at the bound that is rich in Ta": {"on the Ta site": {"r²SCAN": 0.1, "PBEsol": 0.12, "RPBE": 0.15}, "on the Si site": {"r²SCAN": 0.0, "PBEsol": 0.0, "RPBE": 0.0}}, "at the bound that is rich in Si": {"on the Ta site": {"r²SCAN": 0.0, "PBEsol": 0.0, "RPBE": 0.0}, "on the Si site": {"r²SCAN": 6.14, "PBEsol": 6.1, "RPBE": 5.48}}, "halfway between those": {"on the Ta site": {"r²SCAN": 0.0, "PBEsol": 0.0, "RPBE": 0.0}, "on the Si site": {"r²SCAN": 3.02, "PBEsol": 2.99, "RPBE": 2.66}}}, "series": ["The resistivity of W in place of an atom in conductors for wiring", "The resistivity of foreign atoms on the Ta site of TaSi2", "The resistivity of foreign atoms on the Si site of TaSi2"], "structures, in r²SCAN": {"crystal": {"primitive vectors, Å": [[4.7755, 0.0, 0.0], [-2.3878, 4.1357, 0.0], [0.0, 0.0, 6.5604]], "atoms, Å": ["Ta -1.1939 2.0679 1.0934", "Ta 1.1939 2.0679 5.467", "Ta 2.3878 0 3.2802", "Si 2.3878 2.8239 3.2802", "Si -1.2517 3.4798 5.467", "Si 1.2517 3.4798 1.0934", "Si 0 1.3119 3.2802", "Si 3.6394 0.6559 5.467", "Si 1.1361 0.6559 1.0934"], "supercell, in primitive vectors": [[3, 0, 0], [0, 3, 0], [0, 0, 3]]}, "W on the Ta site": {"place in the crystal, Å": [-1.194, 2.068, 1.093], "nearest atoms, from there": ["W 0 0 0", "Si 1.177 -0.753 2.173", "Si -0.063 1.396 -2.173", "Si -1.177 0.753 2.173", "Si 0.063 -1.396 -2.173", "Si 2.321 -1.4 -0.005", "Si -0.052 2.71 0.005", "Si -2.321 1.4 -0.005", "Si 0.052 -2.71 0.005", "Si 2.428 1.402 0", "Si -2.428 -1.402 0", "Ta 2.4 -0.005 -2.192", "Ta 1.196 2.081 2.192", "Ta -1.196 -2.081 2.192", "Ta -2.4 0.005 -2.192", "Si -1.194 3.375 2.186", "Si 2.326 -2.721 -2.186", "Si -2.326 2.721 -2.186", "Si 1.194 -3.375 2.186", "Si 3.576 0.761 2.184", "Si 2.447 2.717 -2.184", "Si -3.576 -0.761 2.184", "Si -2.447 -2.717 -2.184", "Si -0.058 1.41 4.372", "Si 1.192 -0.755 -4.372", "Si 0.058 -1.41 4.372", "Si -1.192 0.755 -4.372"]}, "W on the Si site": {"place in the crystal, Å": [2.388, 2.824, 3.28], "nearest atoms, from there": ["W 0 -0.169 0", "Si -1.136 0.651 -2.213", "Si 1.136 0.651 2.213", "Si 0 2.589 0", "Ta -1.225 -0.764 2.288", "Ta 1.225 -0.764 -2.288", "Ta -2.389 1.31 -0.029", "Ta 2.389 1.31 0.029", "Si -2.36 -1.483 0.007", "Si 2.36 -1.483 -0.007", "Ta 0 -2.863 0", "Si -1.124 1.958 2.18", "Si 1.124 1.958 -2.18", "Si 1.231 -2.126 2.195", "Si -1.231 -2.126 -2.195", "Ta -1.188 3.386 -2.193", "Ta 1.188 3.386 2.193", "Ta -3.599 -0.763 -2.196", "Ta 3.599 -0.763 2.196", "Si -3.632 0.651 2.194", "Si 3.632 0.651 -2.194", "Si -1.262 -3.48 2.211", "Si 1.262 -3.48 -2.211", "Si -1.125 0.678 4.411", "Si 1.125 0.678 -4.411", "Ta -1.187 -0.759 -4.402", "Ta 1.187 -0.759 4.402"]}}, "run_times": ["r²SCAN relaxation of the perfect crystal in our DFT code (9 atoms): 12 s on 8 vCPUs (AMD EPYC).", "r²SCAN relaxations from several starts, without symmetry, in our DFT code, 2 runs (72 atoms): 670 to 1,426 s each on 16 vCPUs (Intel Xeon, Intel Xeon 6975P-C).", "r²SCAN search for lower electronic states in our DFT code, 2 runs (72 atoms): 482 to 767 s each on 16 vCPUs (Intel Xeon).", "PBEsol stresses of the perfect crystal, for its volume, in our DFT code (9 atoms): 28 s on 8 vCPUs (AMD EPYC).", "PBEsol search for lower electronic states in our DFT code, 2 runs (72 atoms): 351 to 374 s each on 16 vCPUs (AMD EPYC 9755).", "RPBE stresses of the perfect crystal, for its volume, in our DFT code (9 atoms): 27 s on 8 vCPUs (AMD EPYC).", "RPBE search for lower electronic states in our DFT code, 2 runs (72 atoms): 261 to 318 s each on 16 vCPUs (AMD EPYC 9755, Intel Xeon 6975P-C).", "r²SCAN relaxation in our DFT code (243 atoms): 603 s on 16 vCPUs (Intel Xeon).", "r²SCAN residual resistivity in our DFT code, 6 runs (72 to 243 atoms): 148 to 1,411 s each on 16 vCPUs (AMD EPYC, Intel Xeon, Intel Xeon 6975P-C, Intel Xeon Platinum 8488C).", "PBEsol residual resistivity in our DFT code, 2 runs (243 atoms): 648 to 666 s each on 16 vCPUs (AMD EPYC, Intel Xeon 6975P-C).", "RPBE residual resistivity in our DFT code, 2 runs (243 atoms): 553 to 930 s each on 16 vCPUs (AMD EPYC, Intel Xeon).", "LAK stresses of the perfect crystal, for its volume, in our DFT code (9 atoms): 35 s on 8 vCPUs (AMD EPYC).", "LAK residual resistivity in our DFT code (243 atoms): 749 s on 16 vCPUs (Intel Xeon).", "r²SCAN+SOC residual resistivity in our DFT code (72 atoms): 1,085 s on 16 vCPUs (Intel Xeon).", "r²SCAN single point on the perfect supercell in our DFT code, 2 runs (72 to 243 atoms): 21 to 67 s each on 16 vCPUs (AMD EPYC).", "PBEsol single point on the perfect supercell in our DFT code (243 atoms): 89 s on 16 vCPUs (AMD EPYC).", "RPBE single point on the perfect supercell in our DFT code (243 atoms): 66 s on 16 vCPUs (AMD EPYC).", "r²SCAN stresses of the perfect crystal, for its volume, in our DFT code (9 atoms): 31 s on 8 vCPUs (AMD EPYC).", "r²SCAN relaxation in our DFT code, in which at least one calculation stopped for want of memory: 276 s on 16 vCPUs (AMD EPYC).", "r²SCAN relaxation in our DFT code (243 atoms): 41 s on one H100.", "LAK residual resistivity in our DFT code, in which at least one calculation stopped for want of memory: 375 s on 16 vCPUs (Intel Xeon 6975P-C).", "LAK residual resistivity in our DFT code (243 atoms): 44 s on one H100.", "r²SCAN+SOC residual resistivity in our DFT code, in which at least one calculation stopped for want of memory: 94 s on 16 vCPUs (AMD EPYC).", "r²SCAN+SOC residual resistivity in our DFT code (72 atoms): 51 s on one H100."]}